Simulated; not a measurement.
{"formula": "GeF2", "space_group": "Pnma", "property": "point defect", "of": {"defect": "Ge vacancy"}, "method": {"name": "r²SCAN+rVV10 supercell at one k-point, searched from several starting structures in PBEsol, corrected for its size, and set against HSE06's band edges", "program": "VASP 6.6.1, with our DFT code for the band edges and the permittivity, and pydefect 0.10.1 for the correction"}, "notes": ["Charges from +2 to −2 were calculated, in a supercell of 48 atoms whose images lie 9.8 Å apart. There, at one mean-value k-point, away from Γ, VASP relaxed nine defect structures with PBEsol, and then, with r²SCAN+rVV10, the best at each charge that the defect held. A relaxation stops, often at its first step in the second functional, once it is predicted to gain under 4 meV more in the first or 8 meV in the second, and that gain is counted. One that runs out of steps may have up to 50 meV left. The size correction (after Kumagai and Oba) uses a static permittivity of 5.5 to 17.1 by axis.", "The remaining notes are on the crystal's structure and ground state.", "The gap of a halide in r²SCAN+rVV10 is typically 25 to 35% too narrow, by our tests."], "caution": "Some of these results are doubtful; see the notes after them.", "values": {"stable_charges": null, "transition_levels": null, "formation_energy_with_fermi_level_at_valence_band_top_eV": null, "formation_energy_with_fermi_level_in_mid_gap_eV": null}, "structure": {"cell": {"a": 8.271, "b": 5.224, "c": 4.285}, "sites": [["Ge", "4c", 0.1131, 0.25, 0.2612], ["F", "4a", 0, 0, 0], ["F", "4c", 0.2781, 0.25, 0.9819]], "relaxed_in": "r²SCAN+rVV10", "starting_structure": "a calculated one from the Materials Project"}, "ground_state": {"method": "r²SCAN+rVV10", "program": "our DFT code", "energy_above_hull_meV_per_atom": 28, "magnetic_order": "none"}, "notes_on_the_results": {"notes": ["The band edges are HSE06's, by our DFT code, 5.2 eV apart. Aligned by the mean electrostatic potential, HSE06's valence-band top lies 0.33 eV below r²SCAN+rVV10's, and its conduction-band bottom 0.43 eV above r²SCAN+rVV10's, whose gap is 4.45 eV with the supercell's settings. Unless it is said below, a deep level stays put while those edges move, so its depth changes by that edge's shift.", "The defect's levels aren't settled, since at a charge of 0 and −2 the whole cell rearranged. Started from the same rearrangement, the perfect supercell falls by 0.72 eV in PBEsol, so at the search's rough settings the crystal itself isn't stable.", "These further numbers aren't settled. States at a charge of 0 and −2 aren't counted, since the whole cell rearranged. If they are counted, then by r²SCAN+rVV10's own states, at 0 and −2, (0/−2) lies 2.17 eV above the valence-band top. A rearranged cell's energy may include the 0.72 eV that the perfect supercell gains too. The formation energy in mid-gap is then 0.43 eV, under the conditions of growth that favour the defect most.", "The remaining notes are on the crystal's structure and ground state.", "Another structure of this formula, a measured one (COD 1528938) in space group P2_12_12_1, lies 7 meV per atom below the crystal."], "on_the_method": {"known_error": "This sort of defect wasn't checked systematically, but donors' levels deeper than 0.1 eV were 0.4 eV from measured ones on average, and anion vacancies' 0.6 eV; formation energies were 0.5 eV off for Schottky and Frenkel pairs, nearly all in halides, and a like calculation of neutral oxygen vacancies was 0.8 eV off."}}, "run_times": {"this_property": ["Our DFT code, r²SCAN single point, 2 runs (12 atoms): 7 s (48 k-points) and 12 s (210 k-points) on 4 vCPUs (AMD EPYC).", "Our DFT code, r²SCAN single point with band energies, 2 runs (12 atoms, 48 k-points): 7 s (bands at 18 k-points) and 12 s (bands at 67 k-points) on 4 vCPUs (AMD EPYC).", "Our DFT code, HSE06 single point with band energies (12 atoms, 32 k-points, bands at 2 k-points): 34 s on 16 vCPUs (AMD EPYC).", "Our DFT code, r²SCAN single point with band energies (12 atoms, 108 k-points, bands at 4 k-points): 12 s on 4 vCPUs (AMD EPYC).", "Our DFT code, r²SCAN DFPT Γ-point phonons, permittivity and Born charges with their ground state (12 atoms, 48 k-points, further k-points of its own for the field's response): 29 s on 16 vCPUs (AMD EPYC).", "pydefect, finite-size charge corrections, 5 runs: 2 to 3 s each on 4 vCPUs (AMD EPYC), summing to 11 s.", "Its runs, timed or not, include those on the perfect crystal, and any on an element, but not those behind its hull of competing phases."]}}